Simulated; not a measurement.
{"formula": "Hf3Ir6Si5", "space_group": "Pmmn", "property": "plasma frequency and Fermi velocity", "method": {"name": "r²SCAN", "program": "The DFT code and BoltzTraP2 26.3.1", "known_error": "In our tests on 28 metals, its plasma frequencies missed the measured ones by 13% in the median and were mostly too high, most of all in the magnets Fe and FeSn, at 1.7 and 2.6 times the measured."}, "notes": ["BoltzTraP2 interpolated the bands from 620 irreducible k-points. The sums over the Fermi surface are at 300 K, without spin–orbit coupling. The plasma frequency is Drude's, unscreened. All electrons are taken to have one mean free path λ, which isn't calculated. Correlations that make electrons heavier are left out."], "values": {"plasma_frequency_eV": 1.86, "rms_fermi_velocity_1e5_m_per_s": 2.93, "resistivity_times_mean_free_path_1e-16_ohm_m2": 46.1, "lowest_plasma_frequency_eV": 1.39, "highest_plasma_frequency_eV": 2.33, "resistivity_times_mean_free_path_along_best_axis_1e-16_ohm_m2": 30.8, "resistivity_times_mean_free_path_along_worst_axis_1e-16_ohm_m2": 93.3}, "structure": {"origin_choice": 2, "cell": {"a": 3.978, "b": 11.978, "c": 8.888}, "sites": [["Hf", "2a", 0.25, 0.25, 0.2496], ["Hf", "4e", 0.25, 0.5539, 0.2447], ["Ir", "2b", 0.25, 0.75, 0.0145], ["Ir", "2b", 0.25, 0.75, 0.3749], ["Ir", "4e", 0.25, 0.0867, 0.987], ["Ir", "4e", 0.25, 0.5651, 0.5884], ["Si", "2a", 0.25, 0.25, 0.8135], ["Si", "4e", 0.25, 0.1361, 0.5299], ["Si", "4e", 0.25, 0.5916, 0.8527]], "relaxed_in": "r²SCAN", "starting_structure": "a calculated one from the Alexandria database"}, "ground_state": {"method": "r²SCAN", "program": "dft", "energy_above_hull_meV_per_atom": 26, "magnetic_order": "none"}, "notes_on_the_results": {"notes": ["The plasma frequency is 2.33 eV along b, 1.73 along a and 1.39 along c, with a root mean square of 1.86. On their own k-mesh, these sums have 0.23 states per eV and atom at the Fermi level.", "The resistivity times λ is 30.8 × 10⁻¹⁶ Ω m² along b, 45.6 along a and 93.3 along c, with a harmonic mean of 46.1."]}, "run_times": {"this_property": ["r²SCAN single point with band energies, 7 runs (28 atoms, 120 k-points): from 25 s (bands at 99 k-points) to 3.4 min (bands at 620 k-points) on 16 vCPUs, summing to 13 min.", "BoltzTraP2, band interpolation and Boltzmann transport, 4 runs (28 atoms, 7 bands): from 4 s (40 irreducible k-points) to 5 s (620 irreducible k-points) on 4 vCPUs (AMD EPYC), summing to 17 s.", "Together these used 3.6 vCPU-hours."]}}